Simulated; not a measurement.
{"formula": "Mn3In4Cl10", "space_group": "I4/mmm", "property": "band gap", "method": {"name": "HSE06, without phonons or spin–orbit coupling", "program": "dft"}, "notes": ["Whether the gap is direct is judged in the zone of the magnetic cell, which is twice as large as the crystal's primitive cell and folds its bands.", "Excitations within a partly filled d shell can absorb light far below this gap.", "HSE06 with spin–orbit coupling isn't set up here for magnets.", "Spin–orbit coupling, which is left out, may change this gap.", "The remaining notes are on the crystal's structure and ground state.", "r²SCAN+U+rVV10 can choose the wrong magnetic order, or give one to a crystal that really has none."], "structure": {"cell": {"a": 4.986, "c": 35.444}, "sites": [["Mn", "2a", 0, 0, 0], ["Mn", "4e", 0, 0, 0.1424], ["In", "4e", 0, 0, 0.2988], ["In", "4e", 0, 0, 0.4315], ["Cl", "4c", 0, 0.5, 0], ["Cl", "4e", 0, 0, 0.0704], ["Cl", "4e", 0, 0, 0.212], ["Cl", "8g", 0, 0.5, 0.1388]], "relaxed_in": "r²SCAN+U+rVV10 (U = 1.7 eV on Mn)", "starting_structure": "a calculated one from the Alexandria database"}, "values": {"band_gap_eV": 4.01, "gap_type": "direct", "least_direct_gap_eV": 4.01, "band_gap_with_spin_orbit_eV": null, "sizes_of_the_largest_moments_within_atomic_spheres_μB": {"Mn": 4.43}}, "ground_state": {"method": "r²SCAN+U+rVV10", "program": "dft", "energy_above_hull_meV_per_atom": 33, "band_gap_eV": 3.41, "magnetic_order": "antiferromagnetic"}, "notes_on_the_results": {"on_the_method": {"known_error": "We have no test on such salts of divalent manganese, and in our tests on ten ionic halides without moments, to which it gave 4 to 6 eV, HSE06 was 1.1 to 2.6 eV narrower than the measured band gap."}}, "run_times": {"this_property": ["HSE06 single point with band energies (34 atoms, 9 k-points, bands at 6 k-points, spin-polarised): 81 s on 32 vCPUs (Intel Xeon)."]}}